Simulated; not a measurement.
{"formula": "Mg3In2Se6", "space_group": "R3", "property": "Seebeck coefficient against doping and temperature", "of": {"carriers": "electrons"}, "method": {"name": "Boltzmann equation at a constant relaxation time, on HSE06's bands with spin–orbit coupling, as our own script fitted them to its levels and r²SCAN's", "program": "The DFT code and BoltzTraP2 26.3.1", "known_error": "In our only tests with gaps over 1 eV in r²SCAN, on three oxides and TiCoSb, whose gaps reach 2.2 eV, it fell short of all 14 measured coefficients, typically by a third."}, "notes": ["BoltzTraP2 interpolated the bands from 99 k-points that symmetry leaves distinct, and misses further points near the edges by about 1 meV.", "Each mass is that of one parabolic band with as many electrons and the same conductivity or Seebeck coefficient.", "The values without an axis are for grains of all orientations side by side.", "While one sign of carrier conducts, the coefficient depends on how the relaxation time changes with energy, and not on its length. The second set of values has scattering in proportion to the density of states, which in doped crystals missed measurements by more, nearly always falling short, and sometimes had the wrong sign.", "The highest power factor is sought among the dopings of 10¹⁷ to 10²¹ per cm³ that give the coefficient the carriers' own sign, and leave the Fermi level within 0.5 eV of the gap.", "Doping only moves the Fermi level in the static crystal's bands, which is crude at 10²¹ per cm³. Phonon drag and polarons are left out, and whether the crystal can be so doped or so heated isn't calculated.", "The remaining notes are on the crystal's structure and ground state.", "The gap in r²SCAN+rVV10 is typically 20 to 30% too narrow, by our tests."], "caution": "Some of these results are doubtful; see the notes after them.", "values": {"net_doping_per_cm3": [1e+18, 1e+19, 1e+20, 1e+21], "seebeck_coefficient_microvolt_per_K": {"300 K": [-290, -118, -32, null], "600 K": [-381, -193, -63, null], "900 K": [-437, -245, -92, null]}, "seebeck_coefficient_with_scattering_by_density_of_states_microvolt_per_K": {"300 K": [-239, -80, -11, null], "600 K": [-326, -142, -24, null], "900 K": [-377, -187, -41, null]}, "seebeck_coefficient_by_axis_microvolt_per_K": {"a": {"300 K": [-290, -119, -32, null], "600 K": [-381, -194, -64, null], "900 K": [-437, -245, -93, null]}, "c": {"300 K": [-289, -117, -31, null], "600 K": [-379, -192, -61, null], "900 K": [-434, -242, -91, null]}}, "conductivity_over_relaxation_time_1e18_per_ohm_m_s": {"300 K": [0.13, 1.3, 9.9, null], "600 K": [0.12, 1.2, 9.6, null], "900 K": [0.12, 1.1, 9.3, null]}, "conductivity_over_relaxation_time_by_axis_1e18_per_ohm_m_s": {"a": {"300 K": [0.14, 1.4, 11, null], "600 K": [0.13, 1.3, 10, null], "900 K": [0.12, 1.2, 10, null]}, "c": {"300 K": [0.12, 1.1, 8.3, null], "600 K": [0.11, 1.0, 8.1, null], "900 K": [0.099, 0.96, 7.8, null]}}, "fermi_level_above_the_conduction_band_bottom_eV": {"300 K": [-0.02, 0.07, 0.33, null], "600 K": [-0.1, 0.04, 0.32, null], "900 K": [-0.2, -0.01, 0.3, null]}, "conductivity_mass_in_electron_masses": {"300 K": [0.21, 0.22, 0.29, null], "600 K": [0.23, 0.23, 0.29, null], "900 K": [0.24, 0.25, 0.3, null]}, "seebeck_mass_in_electron_masses": {"300 K": [0.2, 0.21, 0.23, null], "600 K": [0.21, 0.21, 0.23, null], "900 K": [0.21, 0.22, 0.24, null]}, "highest_power_factor_over_relaxation_time_1e10_W_per_m_K2_s": {"300 K": 1.8, "600 K": 4.9, "900 K": 8.6}, "doping_at_that_power_factor_per_cm3": {"300 K": 8e+18, "600 K": 2e+19, "900 K": 4e+19}, "seebeck_coefficient_at_that_power_factor_microvolt_per_K": {"300 K": -135, "600 K": -135, "900 K": -139}, "gap_of_these_bands_eV": 1.96}, "structure": {"cell": {"a": 7.226, "c": 20.198}, "sites": [["Mg", "9b", 0.0021, 0.3171, 0], ["In", "3a", 0, 0, 0.1636], ["In", "3a", 0, 0, 0.4993], ["Se", "3a", 0, 0, 0.2941], ["Se", "3a", 0, 0, 0.6287], ["Se", "3a", 0, 0, 0.9525], ["Se", "9b", 0.0223, 0.3542, 0.4614]], "relaxed_in": "r²SCAN+rVV10", "starting_structure": "a calculated one, made by putting other elements into a structure from the Materials Project or the Crystallography Open Database and relaxing it with the learned potential PET-OMat"}, "ground_state": {"method": "r²SCAN+rVV10", "program": "dft", "energy_above_hull_meV_per_atom": 39, "magnetic_order": "none"}, "notes_on_the_results": {"notes": ["The bands are r²SCAN's, corrected by a fit to HSE06's own levels at 34 k-points. Near the edges the fit misses a point that is left out of it by about 1 meV, on average.", "The bands have a gap of 1.96 eV, against a gap of 1.50 eV in r²SCAN with spin–orbit coupling.", "Within 0.3 eV of their bottom, the conduction bands have minima at Γ (one valley).", "A null Seebeck coefficient at one doping is where the Fermi level would lie over 0.5 eV beyond the gap, which wasn't calculated."]}, "run_times": {"this_property": ["r²SCAN single point, 2 runs (11 atoms): 13 s (50 k-points) and 22 s (5×5×5 k-mesh) on 4 vCPUs (AMD EPYC).", "r²SCAN single point with band energies, 2 runs (11 atoms, 50 k-points): 13 s (bands at 3 k-points) and 26 s (bands at 36 k-points) on 4 vCPUs (AMD EPYC).", "r²SCAN+SOC single point with band energies, 4 runs (11 atoms, 50 k-points): from 10 s (bands at 4 k-points) to 51 s (bands at 77 k-points) on 16 vCPUs (AMD EPYC), summing to 2.1 min.", "Gaussian-process model of a hybrid's correction to the bands, 3 runs: 2 s each on 4 vCPUs (Intel Xeon), summing to 6 s.", "HSE06+SOC single point with band energies, 3 runs (11 atoms, 16 k-points, light settings): from 2.0 min (bands at 9 k-points) to 2.9 min (bands at 12 k-points) on 32 vCPUs, summing to 7.3 min.", "BoltzTraP2, band interpolation and Boltzmann transport (11 atoms, 14 bands, 99 irreducible k-points): 7 s on 4 vCPUs (Intel Xeon).", "BoltzTraP2, band interpolation and search for valleys (11 atoms, 14 bands, 99 irreducible k-points): 3 s on 4 vCPUs (Intel Xeon).", "Together these used 4.6 vCPU-hours."]}}